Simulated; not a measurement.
{"formula": "C11H11FN2O", "space_group": "P2_1", "property": "band gap", "method": {"name": "HSE06, without phonons or spin–orbit coupling, but for the values that name the coupling", "program": "dft", "known_error": "In our tests on crystals of molecules or rare-gas atoms, HSE06's gap was 2 to 4.6 eV narrower than our G₀W₀'s and 3.8 narrower than one measured band gap, though 0.3 above one edge of absorption."}, "notes": ["HSE06's band edges were sought on its k-mesh, at points where the ground state's bands lie at or near their edges, and where its own levels pointed to a narrower gap. So a place that symmetry doesn't fix is usually taken from those bands, and is only rough.", "Coordinates of k are in the reciprocal axes of the conventional cell."], "values": {"band_gap_eV": 4.97, "gap_type": "indirect", "valence_top_at": "near k = (0, 0.31, 0)", "conduction_bottom_at": "Γ", "least_direct_gap_eV": 5.02, "least_direct_gap_at": "Γ", "band_gap_with_spin_orbit_eV": 4.97}, "structure": {"cell": {"a": 6.952, "b": 5.307, "c": 12.545, "beta": 95.45}, "sites": [["C", "2a", 0.0143, 0, 0.3737], ["C", "2a", 0.0238, 0.671, 0.7098], ["C", "2a", 0.0864, 0.39, 0.2886], ["C", "2a", 0.1606, 0.0436, 0.4549], ["C", "2a", 0.1876, 0.6192, 0.7948], ["C", "2a", 0.2166, 0.0215, 0.0684], ["C", "2a", 0.2343, 0.4365, 0.3688], ["C", "2a", 0.2675, 0.2621, 0.4503], ["C", "2a", 0.347, 0.9871, 0.1559], ["C", "2a", 0.3724, 0.7412, 0.7601], ["C", "2a", 0.4005, 0.3487, 0.0794], ["H", "2a", 0.056, 0.5267, 0.2248], ["H", "2a", 0.0695, 0.3284, 0.6262], ["H", "2a", 0.0985, 0.901, 0.0382], ["H", "2a", 0.155, 0.7066, 0.8704], ["H", "2a", 0.1906, 0.9115, 0.5203], ["H", "2a", 0.2208, 0.3203, 0.8869], ["H", "2a", 0.3218, 0.6052, 0.37], ["H", "2a", 0.3668, 0.8389, 0.2145], ["H", "2a", 0.352, 0.9445, 0.7505], ["H", "2a", 0.4043, 0.6597, 0.6838], ["H", "2a", 0.4677, 0.5276, 0.0654], ["O", "2a", 0.2169, 0.3578, 0.8089], ["N", "2a", 0.2512, 0.2488, 0.021], ["N", "2a", 0.4628, 0.1967, 0.1621], ["F", "2a", 0.4086, 0.3102, 0.53]], "relaxed_in": "r²SCAN+rVV10", "starting_structure": "a measured one from the Crystallography Open Database"}, "ground_state": {"method": "r²SCAN+rVV10", "program": "dft", "energy_above_hull_meV_per_atom": 243, "band_gap_eV": 4.13, "magnetic_order": "none"}, "notes_on_the_results": {"notes": ["Spin–orbit coupling doesn't change the gap in r²SCAN on this structure, and so is taken not to change HSE06's.", "The remaining notes are on the crystal's structure and ground state.", "Its volume ends 8% smaller than in the measured structure from which it began. The calculation leaves out thermal and zero-point expansion."]}, "run_times": {"this_property": ["HSE06 single point with band energies (52 atoms, 12 k-points, bands at 7 k-points): 33 s on 16 vCPUs (AMD EPYC).", "r²SCAN single point, 2 runs (52 atoms): 10 s (24 k-points) and 20 s (105 k-points) on 16 vCPUs (AMD EPYC).", "r²SCAN single point with band energies, 2 runs (52 atoms, 24 k-points): 14 s (bands at 14 k-points) and 22 s (bands at 56 k-points) on 16 vCPUs (AMD EPYC).", "r²SCAN+SOC single point with band energies (52 atoms, 24 k-points, with a search for the band edges over many further k-points): 1.8 min on 16 vCPUs (AMD EPYC).", "Together these used 55 vCPU-minutes.", "Of these, the runs added for a study of the band edges with spin–orbit coupling (methods run: r²SCAN, r²SCAN+SOC) used 46 vCPU-minutes.", "A calculation may also rest on runs that weren't added for it."]}}